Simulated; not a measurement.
{"formula": "CaRhIrSi2", "space_group": "I-4m2", "property": "plasma frequency and Fermi velocity", "method": {"name": "r²SCAN", "program": "The DFT code and BoltzTraP2 26.3.1", "known_error": "In our tests on 28 metals, its plasma frequencies missed the measured ones by 13% in the median and were mostly too high, most of all in the magnets Fe and FeSn, at 1.7 and 2.6 times the measured."}, "notes": ["BoltzTraP2 interpolated the bands from 264 irreducible k-points. The sums over the Fermi surface are at 300 K, without spin–orbit coupling. The plasma frequency is Drude's, unscreened. All electrons are taken to have one mean free path λ, which isn't calculated. Correlations that make electrons heavier are left out."], "values": {"plasma_frequency_eV": 4.58, "rms_fermi_velocity_1e5_m_per_s": 7.21, "resistivity_times_mean_free_path_1e-16_ohm_m2": 17.1, "lowest_plasma_frequency_eV": 4.17, "highest_plasma_frequency_eV": 5.32, "resistivity_times_mean_free_path_along_best_axis_1e-16_ohm_m2": 13.7, "resistivity_times_mean_free_path_along_worst_axis_1e-16_ohm_m2": 19.6}, "structure": {"cell": {"a": 4.078, "c": 10}, "sites": [["Ca", "2a", 0, 0, 0], ["Rh", "2c", 0, 0.5, 0.25], ["Ir", "2d", 0, 0.5, 0.75], ["Si", "4e", 0, 0, 0.3732]], "relaxed_in": "r²SCAN", "starting_structure": "a calculated one from the Open Quantum Materials Database"}, "ground_state": {"method": "r²SCAN", "program": "dft", "energy_above_hull_meV_per_atom": 0, "magnetic_order": "none"}, "notes_on_the_results": {"notes": ["The plasma frequency is 4.17 eV in the ab plane and 5.32 along c, with a root mean square of 4.58. On their own k-mesh, these sums have 0.26 states per eV and atom at the Fermi level.", "The resistivity times λ is 19.6 × 10⁻¹⁶ Ω m² in the ab plane and 13.7 along c, with a harmonic mean of 17.1."]}, "run_times": {"this_property": ["r²SCAN single point with band energies, 3 runs (5 atoms, 512 k-points): from 14 s (bands at 89 k-points) to 26 s (bands at 320 k-points) on 4 vCPUs (AMD EPYC), summing to 62 s.", "BoltzTraP2, band interpolation and Boltzmann transport, 2 runs (5 atoms, 4 bands): 7 s (89 irreducible k-points) and 7 s (264 irreducible k-points) on 4 vCPUs (Intel Xeon).", "Together these used 5.1 vCPU-minutes."]}}